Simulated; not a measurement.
{"material": "amorphous Ti₇₃Hf₂₇ oxide", "nominal_atomic_percent": {"Hf": 9.0, "O": 66.67, "Ti": 24.33}, "how_its_cells_were_made": "The learned potential PET-MAD-S 1.6 cooled 6 melts of about 100 atoms (starting temperature 3500 to 4000 K) at 77 to 88 K/ps, with its pressure corrected to DFT's, to 45% of their starting temperature, and then to 300 K in a few ps. VASP, in r²SCAN+rVV10 without spin, then relaxed each glass's atoms and volume at 0 K. Springs kept the hot anions from pairing. So fast a quench leaves more disorder than a real glass has, and the composition may really crystallise or unmix.", "cell": "Number 5 of 6. One cell's values scatter about the glass's.", "atoms_in_the_cell": {"Hf": 9, "O": 66, "Ti": 24}, "structure": {"method": "A learned potential's quench, last relaxed in r²SCAN+rVV10 by our DFT code.", "cubic_cell_side_angstrom": 10.353, "positions_angstrom": {"Hf": [[3.65, 0.44, 5.45], [3.05, 2.82, 3.45], [1.54, 6.35, 3.23], [6.08, 3.32, 5.12], [0.36, 3.79, 1.48], [3.05, 9.2, 2.84], [10.3, 9.96, 6.4], [8.06, 1.47, 1.97], [8.7, 7.73, 4.2]], "O": [[7.49, 2.14, 3.92], [8.2, 6.31, 2.58], [9.19, 9.32, 8.23], [7.25, 8.03, 0.55], [1.56, 6.74, 8.72], [9.86, 6.36, 7.08], [3.17, 8.99, 4.79], [1.7, 4.42, 7.33], [4.19, 0.88, 7.37], [5.03, 6.68, 5.51], [10.23, 8.79, 4.89], [6.9, 1.78, 6.34], [8.78, 6.88, 9.2], [9.13, 1.11, 5.49], [7.67, 6.67, 5.73], [9.89, 1.02, 2.84], [6.65, 4.85, 3.92], [6.28, 0.68, 1.26], [6.39, 9.89, 8.96], [1.84, 2.37, 1.22], [7.58, 4.19, 6.36], [2.16, 2.14, 8.68], [3.0, 6.29, 0.29], [9.26, 8.38, 2.26], [1.99, 10.1, 1.32], [4.54, 8.58, 7.27], [9.35, 2.48, 0.35], [0.65, 0.27, 9.85], [4.1, 0.94, 10.16], [7.85, 9.13, 5.68], [5.59, 9.86, 5.36], [10.13, 1.59, 7.72], [8.4, 5.02, 0.54], [2.06, 5.83, 5.24], [1.34, 8.19, 2.6], [4.24, 4.46, 4.39], [6.82, 7.54, 7.78], [10.12, 6.11, 4.4], [8.75, 10.3, 0.57], [0.88, 4.37, 9.98], [8.91, 4.14, 8.3], [7.49, 10.1, 3.21], [3.62, 6.8, 2.99], [9.0, 3.55, 2.71], [5.9, 2.96, 9.37], [10.11, 3.43, 5.87], [1.61, 0.75, 6.14], [0.1, 8.08, 0.1], [3.77, 5.81, 7.83], [3.8, 4.14, 9.92], [6.69, 5.22, 8.8], [6.43, 7.8, 3.57], [7.93, 1.91, 8.68], [2.37, 4.64, 2.34], [6.96, 3.09, 1.19], [1.26, 8.64, 7.34], [4.77, 9.0, 1.82], [4.8, 1.91, 4.52], [0.97, 3.14, 3.56], [3.14, 9.0, 9.23], [2.87, 0.82, 3.49], [0.23, 5.86, 1.73], [4.4, 3.05, 1.89], [2.67, 2.97, 5.63], [5.64, 5.56, 1.76], [4.93, 3.8, 6.83]], "Ti": [[8.51, 2.59, 6.99], [9.74, 2.37, 4.07], [3.87, 5.16, 1.29], [0.38, 5.23, 5.94], [4.59, 10.1, 8.61], [7.19, 0.42, 5.0], [2.25, 5.08, 9.22], [0.02, 7.68, 8.57], [7.78, 3.69, 9.65], [9.36, 1.0, 9.51], [0.21, 9.46, 1.31], [5.32, 2.12, 0.64], [2.93, 7.87, 7.91], [6.1, 8.11, 6.05], [9.09, 6.83, 0.97], [1.41, 2.42, 7.12], [3.36, 4.7, 6.1], [7.57, 8.57, 9.11], [5.08, 4.44, 8.53], [7.36, 4.73, 2.22], [6.5, 9.06, 1.97], [7.95, 5.85, 7.37], [5.26, 6.31, 3.73], [2.22, 1.15, 0.01]]}}, "density": {"method": "The volume that VASP's r²SCAN+rVV10 gave after the learned potential's quench.", "known_error": "It was 4% from the measured density (root mean square) in 45 oxide glasses and dense films.", "g_per_cm3": 5.7}, "thermal_conductivity": {"method": "Calculated by the harmonic theory of Allen and Feldman, in r²SCAN+rVV10 without spin, by our plane-wave PAW DFT code. That relaxed the cell's atoms again at its volume, to 0.003 eV/Å, and found its force constants by perturbation theory, at 500 eV and Γ. They were interpolated to 4×4×4 wavevectors, with the long-ranged forces of the Born charges. A mode's diffusivity sums its couplings to the others by the heat flux, and we gave that sum's delta function a Gaussian's standard deviation of 1.2 meV, which is four spacings of the lower half of the modes. The modes have Bose–Einstein statistics, and the structure is frozen at every temperature. Anharmonicity, the long free paths of sound waves, any electrons' heat and a film's interfaces are left out.", "known_error": "It usually reads low, and it failed its check on films. For about 55 bulk oxide glasses at room temperature, it gave a median 0.8 of the measured value, and 0.65 to 1.1 for eight in ten. About a quarter of those were measured as diffusivities, which we multiplied by our own heat capacities. For 19 oxide and nitride films the median was 0.8 too, but that range was 0.5 to 1.6, and it predicted the changes between one laboratory's films no better than assuming none. In–Zn and In–Ga–Zn oxides read 0.45 to 0.75, and no oxide of Hf or Zr could be checked. Other temperatures are nearly unchecked, and the cold values can be much lower still, as Si₃N₄'s was at 100 K.", "at_300_k_w_per_m_k": 1.04, "along_x_y_and_z_at_300_k_w_per_m_k": [1.12, 1.05, 0.948], "by_temperature_w_per_m_k": {"100 K": 0.442, "150 K": 0.66, "200 K": 0.827, "250 K": 0.949, "300 K": 1.04, "400 K": 1.15, "500 K": 1.21, "600 K": 1.25}}, "dielectric_response": {"method": "Perturbation theory in r²SCAN+rVV10 by our DFT code, on a shifted 2×2×2 mesh, with the ions' part from the harmonic modes at Γ. One soft mode can dominate that part in a cell.", "known_error": "These weren't themselves checked against measurements. In 356 oxide cells both constants were a median 2% above those of a method in VASP, whose static constant erred by about 25% against measured oxides. That one was 1.6 to 1.8 times too high for five of nine films with much La or Zr, and only 0.4 to 0.6 of the four highest measured constants, those of Nb₂O₅, SrTa₂O₆, LaLuO₃ and a bismuth borate.", "electronic_dielectric_constant": 5.4, "static_dielectric_constant": 27.4, "mean_born_charges_e": {"Hf": 5.35, "O": -2.56, "Ti": 5.05}}, "run_times": ["r²SCAN+rVV10 relaxation, perturbation theory with a field and Allen–Feldman sums in our DFT code (99 atoms): 560 s on 16 vCPUs (AMD EPYC)."]}